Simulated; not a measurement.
{"formula": "SnSe2", "space_group": "I-42d", "property": "band gap under pressure", "method": {"name": "r²SCAN+rVV10, from cells of slightly less and more volume with the shape and atoms relaxed, at 0 K", "program": "dft", "known_error": "In our tests of r²SCAN on nine mostly stiff crystals without moments, the gap's dE/d ln V was on average 1.0 eV from the measured one and its dE/dP 7 meV per GPa, though a soft crystal's error per GPa can be many times that."}, "notes": ["The slopes leave out spin–orbit coupling, which can change them.", "The remaining notes are on the crystal's structure and ground state.", "The gap in r²SCAN+rVV10 is typically 20 to 30% too narrow, by our tests."], "values": {"gap_slope_with_pressure_meV_per_GPa": -131, "gap_slope_with_log_volume_eV": 2.18, "least_direct_gap_slope_with_log_volume_eV": 2.18, "hydrostatic_bulk_modulus_GPa": 16.6}, "structure": {"cell": {"a": 5.818, "c": 10.801}, "sites": [["Sn", "4a", 0, 0, 0], ["Se", "8d", 0.2739, 0.25, 0.125]], "relaxed_in": "r²SCAN+rVV10", "starting_structure": "a calculated one from the Alexandria database"}, "ground_state": {"method": "r²SCAN+rVV10", "program": "dft", "energy_above_hull_meV_per_atom": 67, "band_gap_eV": 1.49, "band_gap_with_spin_orbit_eV": 1.42, "magnetic_order": "none"}, "notes_on_the_results": {"notes": ["With 2% less and more volume (steps of 0.02 in ln V), and the shape and atoms relaxed, the pressure changes by +0.36 and −0.30 GPa, which is a bulk modulus of 16.6 GPa. Each 1% of volume changes a by 0.64% and c by −0.28%.", "The r²SCAN+rVV10 gap changes by −43 meV when squeezed and by +44 meV when stretched, so dE/d ln V is 2.18 eV and dE/dP is −131.4 meV per GPa.", "The gap stays direct, so the least direct gap has nearly the same slope.", "The remaining notes are on the crystal's structure and ground state.", "The crystal lies 67 meV per atom above another structure of this formula, a measured one (COD 1548807) in space group P-3m1."]}, "run_times": {"this_property": ["r²SCAN+rVV10 relaxation in a fixed cell, 5 runs (6 atoms, 200 k-points): from 12 s (1 step) to 36 s (3 steps) on 4 vCPUs (Intel Xeon), summing to 1.8 min.", "r²SCAN+rVV10 single point with band energies, 3 runs (6 atoms, 75 k-points, bands at 37 k-points): 15 to 16 s each on 4 vCPUs (Intel Xeon), summing to 47 s.", "Together these used 10 vCPU-minutes."]}}